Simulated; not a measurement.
{"formula": "ZnO2", "space_group": "Pa-3", "property": "lattice thermal conductivity", "of": {"temperature_K": 600}, "method": {"name": "the phonons' Boltzmann equation with three-phonon, four-phonon and isotope scattering, and wave-like tunnelling between branches, on forces from r²SCAN", "program": "The DFT code, phono3py 4.13 and FourPhonon 1.3, with our own scripts for the force constants", "known_error": "In our test of r²SCAN near 300 K on 7 crystals with such strongly damped phonons, it was typically a factor of 1.4 from the measured value, and mostly too low."}, "notes": ["The conductivity is a mean over directions, for the perfect lattice as it is at 0 K, whether or not that survives to this temperature.", "The force constants were fitted to the forces in 62 randomly displaced supercells, with Born charges found by perturbation theory with r²SCAN.", "The strongest bonds set the cubic forces' share, which says little of a loosely held atom.", "The carriers' medians are weighted by the heat that each mode carries, and that of the free path needn't be the product of the other two. These medians follow whichever modes still carry the heat, so more scattering can raise them.", "Branches are counted from the lowest at each wavevector.", "The phonons' mesh has 729 wavevectors, and a listed mode's share of the heat is that of all its equivalent wavevectors together. The modes nearest Γ also stand for the longer waves that the mesh misses, so their shares, and those of the lowest frequencies, depend on the mesh.", "Tunnelling between branches is in the conductivity, and is left out of the shares of the heat and of the medians.", "The grains' walls are taken to scatter every phonon.", "Wavevectors q are in the reciprocal axes of the conventional cell.", "The remaining notes are on the crystal's structure and ground state.", "The gap in r²SCAN is typically 20 to 30% too narrow, by our tests."], "caution": "Some of these results are doubtful; see the notes after them.", "structure": {"cell": {"a": 4.873}, "sites": [["Zn", "4a", 0, 0, 0], ["O", "8c", 0.4122, 0.4122, 0.4122]], "relaxed_in": "r²SCAN", "starting_structure": "a calculated one from the Materials Project"}, "values": {"conductivity_W_per_m_K": 6.0, "isotopically_pure_conductivity_W_per_m_K": 6.0, "conductivity_in_100_nm_grains_W_per_m_K": 4.4, "frequency_below_which_heat_is_carried_in_100_nm_grains_cm-1": {"50%": 104, "90%": 261}, "percent_of_heat_by_the_lowest_three_branches_in_100_nm_grains": 62, "lattice_thermal_diffusivity_mm2_per_s": 1.5, "isochoric_heat_capacity_MJ_per_m3_K": 3.98, "heat_carriers": {"median_free_path_nm": 19, "median_speed_km_per_s": 3.4, "median_lifetime_ps": 6.0, "percent_of_heat_capacity_that_carries_half_the_heat": 0.67}, "frequency_below_which_heat_is_carried_cm-1": {"50%": 79, "90%": 224}, "percent_of_heat_by_frequency_cm-1": {"0 to 50": 25, "50 to 100": 37, "100 to 150": 14, "150 to 200": 9, "200 to 250": 7, "250 to 300": 2, "300 to 350": 3, "over 350": 3}, "percent_of_heat_by_branch": {"1": 23, "2": 29, "3": 21, "4": 1, "5": 1, "6": 1, "7 to 36": 24}, "modes_that_carry_the_most_heat": [{"branch": 1, "at": "q = (1/9, 0, 0)", "equivalent_wavevectors": 6, "frequency_cm-1": 27, "speed_km_per_s": 3.5, "lifetime_ps": 62, "percent_of_heat": 7.8}, {"branch": 2, "at": "q = (1/9, 0, 0)", "equivalent_wavevectors": 6, "frequency_cm-1": 27, "speed_km_per_s": 3.5, "lifetime_ps": 62, "percent_of_heat": 7.8}, {"branch": 2, "at": "q = (1/9, 1/9, 0)", "equivalent_wavevectors": 12, "frequency_cm-1": 39, "speed_km_per_s": 3.5, "lifetime_ps": 33, "percent_of_heat": 7.0}, {"branch": 3, "at": "q = (1/9, 1/9, 0)", "equivalent_wavevectors": 12, "frequency_cm-1": 72, "speed_km_per_s": 6.5, "lifetime_ps": 8.4, "percent_of_heat": 6.0}, {"branch": 3, "at": "q = (1/9, 1/9, 1/9)", "equivalent_wavevectors": 8, "frequency_cm-1": 89, "speed_km_per_s": 6.4, "lifetime_ps": 10, "percent_of_heat": 4.4}, {"branch": 3, "at": "q = (1/9, 0, 0)", "equivalent_wavevectors": 6, "frequency_cm-1": 52, "speed_km_per_s": 6.7, "lifetime_ps": 9.3, "percent_of_heat": 4.2}, {"branch": 2, "at": "q = (2/9, 0, 1/9)", "equivalent_wavevectors": 12, "frequency_cm-1": 60, "speed_km_per_s": 3.2, "lifetime_ps": 16, "percent_of_heat": 2.3}, {"branch": 2, "at": "q = (2/9, 1/9, 0)", "equivalent_wavevectors": 12, "frequency_cm-1": 60, "speed_km_per_s": 3.2, "lifetime_ps": 16, "percent_of_heat": 2.3}], "heat_capacity_weighted_anharmonic_linewidth_percent_of_frequency": 6.8, "cubic_forces_at_classical_thermal_displacements_percent_of_harmonic": 26, "four_phonon_percent_of_heat_carrying_phonons_scattering": 11, "tunnelling_percent_of_conductivity": 10}, "ground_state": {"method": "r²SCAN", "program": "dft", "energy_above_hull_meV_per_atom": 213, "magnetic_order": "none"}, "notes_on_the_results": {"notes": ["The conductivity would be 12% higher without four-phonon scattering, and 2% higher in the relaxation-time approximation.", "Our own correction for the longest sound waves, which phono3py's mesh samples poorly, gives 14% of the conductivity.", "Tunnelling isn't calculated again for the mean values without four-phonon scattering, with one isotope of each element and in grains, but is held at 0.58 W/(m K).", "By the fitted force constants, the lowest optical mode at Γ is 132 cm⁻¹, with 89% of its kinetic energy on Zn and 11% on O; and the lowest mode of the waves that double the cell, at X, is 102 cm⁻¹, moving the atoms mostly across the wavevector, with 81% of its kinetic energy on Zn and 19% on O.", "At 600 K its phonons are strongly damped. Heat then also shifts their frequencies, which is left out, and can change the value by a third or more.", "A separate calculation of its harmonic spectrum, by frozen waves, found no imaginary mode at its own wavevectors.", "The remaining notes are on the crystal's structure and ground state.", "Learned potentials relaxed some other structures of this formula and put them higher, and DFT didn't calculate them, so one may still be lower."]}, "run_times": {"this_property": ["Drawing of randomly displaced supercells: 1 s on 4 vCPUs (AMD EPYC).", "r²SCAN single point, 26 runs (60 atoms): from 6 s to 11 s (both of those: 2×2×2 k-mesh) on 16 vCPUs (AMD EPYC), summing to 3.7 min.", "r²SCAN single point, 40 runs: from 12 s (36 atoms, 2×2×2 k-mesh) to 27 s (48 atoms, 12 k-points) on 4 vCPUs (AMD EPYC), summing to 13 min.", "r²SCAN DFPT permittivity and Born charges with their ground state (12 atoms, 5×5×5 k-mesh, further k-points of its own for the field's response): 8 s on 4 vCPUs (AMD EPYC).", "phono3py and FourPhonon, phonon Boltzmann transport with three-phonon scattering and randomly sampled four-phonon processes, after a fit of force constants to given forces (12 atoms, 729 three-phonon q-points): 93 s on 16 vCPUs (AMD EPYC).", "Together these used 2.3 vCPU-hours."]}}